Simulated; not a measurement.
{"formula": "Sc4AgInAl2", "space_group": "R-3m", "property": "relaxed structure and formation energy", "method": {"name": "r²SCAN", "program": "dft", "known_error": "On alloys and other crystals with few anions or none in our tests, it missed measured formation enthalpies by 0.05 eV per atom and volumes by 1.5% on average. Its competing phases and elements may have used any of our builds. Put on one zero, their energies agreed within 0.13 meV per atom in nine of ten, but about one magnetic run in fifty ended in another state."}, "notes": ["A learned potential took the relaxation's first steps, and DFT finished it. No distortion of lower symmetry was looked for, except any that an order of spins or orbitals brings, so the crystal may be unstable against one.", "The hull is built from a list of measured and predicted phases of these elements, in the same method. Most of those were relaxed by a learned potential and then loosely by DFT, which in a few left the potential's cell as it was.", "In our tests the cohesive energies of 22 transition metals missed by 0.4 eV per atom on average, and a compound carries its elements' errors in proportion.", "The states at the Fermi level are averaged over about 0.1 eV.", "A label such as Sc1 counts that element's sites, in the structure's order.", "Our list of phases has no other structure of this formula, so none was compared."], "values": {"formation_energy_eV_per_atom": -0.416, "energy_above_hull_meV_per_atom": 37, "cohesive_energy_eV_per_atom": 3.99, "band_gap_eV": 0.0, "states_at_fermi_level_per_eV_per_atom": 0.74, "unenhanced_sommerfeld_coefficient_mJ_per_K2_per_mol_of_atoms": 1.74, "density_g_per_cm3": 4.65, "volume_Å3_per_atom": 20.38, "magnetic_order": "none", "dimensions_of_bonding": 3, "is_polar": false, "nearest_neighbours_Å": {"Sc–Ag": 2.92, "Sc–Al": 2.92, "Sc–In": 3.0}, "neighbours": {"Sc1": "1 Ag at 2.92 Å, 4 Al (3 at 2.96 and 1 at 3.07 Å), 3 In at 3.00 Å and 6 Sc (3 at 3.44 and 3 at 3.52 Å)", "Sc2": "4 Al (1 at 2.92 and 3 at 2.99 Å), 3 Ag at 2.96 Å, 1 In at 3.04 Å and 6 Sc (3 at 3.38 and 3 at 3.44 Å)", "Ag": "8 Sc (2 at 2.92 and 6 at 2.96 Å) and 6 Al at 3.43 Å", "In": "8 Sc (6 at 3.00 and 2 at 3.04 Å) and 6 Al at 3.45 Å", "Al": "8 Sc at 2.92 to 3.07 Å, 3 Ag at 3.43 Å and 3 In at 3.45 Å"}, "lowest_mixture_of_other_formulas": [{"formula": "Sc2In", "space_group": "P6_3/mmc", "share_of_atoms": 0.375, "formation_energy_eV_per_atom": -0.477, "structure_is_from": "the Materials Project"}, {"formula": "Sc2AgAl3", "space_group": "P6_3/mmc", "share_of_atoms": 0.25, "formation_energy_eV_per_atom": -0.475, "structure_is_from": "our own calculations"}, {"formula": "ScAl", "space_group": "Pbam", "share_of_atoms": 0.25, "formation_energy_eV_per_atom": -0.479, "structure_is_from": "OQMD"}, {"formula": "ScAg2", "space_group": "I4/mmm", "share_of_atoms": 0.125, "formation_energy_eV_per_atom": -0.292, "structure_is_from": "the Materials Project"}], "energy_above_that_mixture_meV_per_atom": 37}, "structure": {"cell": {"a": 4.862, "c": 23.897}, "sites": [["Sc", "6c", 0, 0, 0.1223], ["Sc", "6c", 0, 0, 0.3727], ["Ag", "3a", 0, 0, 0], ["In", "3b", 0, 0, 0.5], ["Al", "6c", 0, 0, 0.2506]], "relaxed_in": "r²SCAN", "before_relaxation": {"source": "a calculated one from the Alexandria database", "space_group": "R-3m", "cell": {"a": 4.878, "c": 23.957}, "sites": [["Sc", "6c", 0, 0, 0.1224], ["Sc", "6c", 0, 0, 0.3728], ["Ag", "3a", 0, 0, 0], ["In", "3b", 0, 0, 0.5], ["Al", "6c", 0, 0, 0.2506]]}}, "notes_on_the_results": {"notes": ["The formation energy is relative to hcp Sc (ferromagnetic in r²SCAN, unlike the real metal; the moments lower that metal by about 40 meV per Sc atom), fcc Ag, tetragonal In and fcc Al.", "No lower state came from starting with parallel or opposed spins. The first, coarse run had moments, which died in the relaxation."]}, "run_times": {"relaxation_and_ground_state": ["The learned potential PET-MAD, first guess at the structure, which DFT may not use (8 atoms): 14 s on 4 vCPUs (AMD EPYC).", "r²SCAN single point, 11 runs: from 6 s (8 atoms, 196 k-points, spin-polarised, light settings) to 18 s (16 atoms, 98 k-points, spin-polarised, light settings) on 4 vCPUs (AMD EPYC), summing to 1.8 min.", "r²SCAN relaxation, 2 runs (8 atoms, 256 k-points, spin-polarised, 5 steps): 9 to 15 s each on 16 vCPUs (AMD EPYC).", "r²SCAN single point with band energies (8 atoms, 256 k-points, bands at 154 k-points): 8 s on 16 vCPUs (AMD EPYC).", "Together these used 17 vCPU-minutes."]}}